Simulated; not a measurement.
{"formula": "Rb2CeYS4", "space_group": "P2/m", "property": "magnetic ground state among collinear orders", "method": {"name": "r²SCAN+rVV10", "program": "dft", "known_error": "On compounds of Ce, Yb and the actinides in our tests, it told rightly whether a magnet has a net moment or is an antiferromagnet in 29 of 41, and gave moments to 30 of 43 that have no magnetic order. Its competing phases and elements may have used any of our builds. Put on one zero, their energies agreed within 0.13 meV per atom in nine of ten, but about one magnetic run in fifty ended in another state."}, "notes": ["The moments are spins alone, and a site's is that within a sphere whose radius is about 0.4 of its atom's shortest bond.", "r²SCAN leaves the 4f electron of trivalent Ce at the Fermi level, which can make an insulator a metal. A partly filled 4f shell has several states in r²SCAN, and a calculation can end in one that is up to 0.1 eV per atom above the lowest.", "Beside the open 4f shell of trivalent Ce, Eu or Yb, the gap in r²SCAN+rVV10 usually opens at the 4f levels, and was 4 to 8 times too narrow in our tests on five oxides.", "The moment on Ce is the spin alone, without the orbital moment, which opposes the spin and is usually larger."], "caution": "Some of these results are doubtful; see the notes after them.", "values": {"magnetic_order": "ferromagnetic", "kind_of_order_is_decided_in_this_method": false, "net_moment_μB_per_formula_unit": 1.0, "magnetisation_T": 0.051, "site_moments_μB": {"Ce": 0.99}}, "structure": {"cell": {"a": 7.183, "b": 4.143, "c": 7.973, "beta": 107.42}, "sites": [["Rb", "1a", 0, 0, 0], ["Rb", "1e", 0.5, 0.5, 0], ["Ce", "1f", 0, 0.5, 0.5], ["Y", "1g", 0.5, 0, 0.5], ["S", "2m", 0.2418, 0, 0.698], ["S", "2n", 0.2767, 0.5, 0.3051]], "relaxed_in": "r²SCAN+rVV10", "starting_structure": "a calculated one from the Alexandria database"}, "ground_state": {"method": "r²SCAN+rVV10", "program": "dft", "energy_above_hull_meV_per_atom": 7}, "notes_on_the_results": {"notes": ["The lowest orders that were compared lie within 1 meV per magnetic atom of each other, so in this method the crystal would order only below about 10 K, if at all, unless other pairs of spins couple more strongly.", "The magnetic order is undecided, since the lowest states are too close to rank with confidence. One of them has opposed spins and no net moment, and the values are for another.", "This is the lowest state found from nine collinear starts. With the full k-points, and relaxed only where that promised a gain, the best other state, in which the share of Ce–Ce pairs that are opposed is all at 4.14 Å, none at 7.18 Å and all at 7.97 Å, lies within 0.1 meV per Ce of it. The gap depends on the order: in r²SCAN+rVV10 and on the same k-points, another state, with opposed spins and no net moment, has a gap that is 0.08 eV wider."]}}